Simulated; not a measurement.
{"material": "In(101) on Mo₂C(111) (ζ-Fe₂N structure)", "family": "metal films on conducting carbides and nitrides", "design": {"metal": "In(101)", "substrate": "Mo2C(111)"}, "interface": "In(101) on Mo₂C(111) (ζ-Fe₂N structure)", "metal_structure": "body-centred tetragonal", "model": "A clean film on a clean face, at 0 K. It is strained to a common cell with at least six of its atoms to a layer, and never to a smaller one or a multiple of that, even where the two lattices match, so it usually meets the face at many different sites. The work of adhesion is the work to part them, or twice the metal's surface energy if that is less. The contact angle follows from it by the Young–Dupré equation.", "method": "r²SCAN+rVV10 with PAW at 450 eV, in the DFT code. The learned potential PET-MAD searched for the face's reconstruction and the film's placing, and DFT relaxed the lowest that it found, with the ceramic's lower half held and the film's outer layers rigid. There is no dipole correction. Each material's crystal and surface energy, and an insulator's band edges, were calculated once beforehand, and aren't among this design's timed runs.", "check_against_measurements": {"summary": "The work of adhesion was compared with published wetting, mostly read at second hand (Samsonov 1980, Xiao 1996, Nicholas 1998, Frage 2002, and others). Nearly all is of liquid drops, whose works were divided by 0.78, the median ratio of the liquids' measured tensions to the calculated surface energies. Only six pairs on these crystals were scored, too few for a verdict. Changes between Ag, Cu, Co and Ni on TiN were 0.89 J/m² off, against 1.68 for predicting none. The one change of substrate was 2.7 J/m² off, against a single doubtful angle for Co on ZrN, so the least change is supported only for a change of metal. On TiN and TiC, Ag, Cu, Co and Sn came out 0.5 to 1.2 J/m² too high. Pairs that reacted in the laboratory or were disputed were left out, though some are allowed here, such as Co on TiC. The angle was not scored, and the height is unchecked. Those six are all on the rock salt structure. Two that were found later, Cu on Mo₂C and Ag on Ti₂SnC, were missed by 0.1 and 0.2 J/m². The second was calculated to wet fully, so its value is just twice silver's surface energy. The other structures are unchecked, as are films of Sb, Bi and compounds.", "properties": {"work of adhesion": {"bar": "missed, with an error in a change of 1.30 J/m² where at most 0.45 was allowed, on 4 independent changes where 8 were needed", "least_change_taken_as_resolved": "1.5 J/m²"}}}, "caution": "Some of these results are doubtful; see the notes after them.", "work_of_adhesion_J_per_m2": 1.03, "work_to_part_J_per_m2": 2.46, "work_to_part_before_sides_relax_J_per_m2": 3.09, "work_to_part_by_PET_MAD_J_per_m2": 1.99, "contact_angle_degrees": 0, "metal_surface_energy_J_per_m2": 0.52, "ceramic_surface_energy_mean_of_both_faces_J_per_m2": 3.09, "first_layer_above_highest_ceramic_atom_angstrom": 1.42, "first_layer_to_nearest_ceramic_atom": {"In–Mo": {"least_angstrom": 2.82, "mean_angstrom": 2.9}, "In–C": {"least_angstrom": 2.45, "mean_angstrom": 3.1}}, "in_the_top_angstrom_of_a_cell_of_the_bare_face": "3 Mo and 2 C", "area_angstrom2": 98.0, "film_principal_strains": [0.0495, -0.0173], "angle_as_laid_between_film_shortest_in_plane_bond_and_face_shortest_repeat_degrees": 61.1, "k_mesh": [4, 2, 1], "crystals": ["Mo₂C is indexed in Pbcn, with a = 4.718 Å, b = 6.040 Å, c = 5.197 Å, as DFT relaxed it. It started from the Materials Project's entry mp-1552, which PET-MAD relaxed first."], "structure_relaxed_by_PET_MAD": {"cell_angstrom": [[7.02, 0.0, 0.0], [0.677, 13.955, 0.0], [0.0, 0.0, 29.317]], "elements": ["Mo", "Mo", "Mo", "Mo", "Mo", "Mo", "C", "C", "C", "C", "Mo", "Mo", "Mo", "Mo", "C", "C", "C", "C", "Mo", "Mo", "Mo", "Mo", "Mo", "Mo", "Mo", "Mo", "Mo", "Mo", "Mo", "Mo", "C", "C", "C", "C", "Mo", "Mo", "Mo", "Mo", "C", "C", "C", "C", "Mo", "Mo", "Mo", "Mo", "Mo", "Mo", "Mo", "Mo", "Mo", "Mo", "Mo", "Mo", "C", "C", "C", "C", "Mo", "Mo", "Mo", "Mo", "C", "C", "C", "C", "Mo", "Mo", "Mo", "Mo", "Mo", "Mo", "In", "In", "In", "In", "In", "In", "In", "In", "In", "In", "In", "In", "In", "In", "In", "In", "In", "In", "In", "In", "In", "In", "In", "In", "In", "In", "In", "In", "In", "In", "In", "In", "In", "In", "In", "In", "In", "In", "In", "In"], "positions_angstrom": [[2.748, 0.836, 5.5], [6.596, 7.814, 5.5], [5.554, 0.463, 6.064], [2.382, 7.441, 6.064], [4.606, 5.487, 6.278], [1.435, 12.465, 6.278], [4.188, 2.102, 6.064], [1.017, 9.079, 6.064], [2.575, 5.328, 6.086], [6.423, 12.306, 6.086], [0.549, 5.262, 6.608], [4.397, 12.239, 6.608], [2.688, 3.382, 6.91], [6.536, 10.36, 6.91], [0.608, 3.217, 6.891], [4.456, 10.195, 6.891], [6.092, 6.743, 7.039], [2.92, 13.72, 7.039], [5.583, 3.144, 7.264], [2.412, 10.121, 7.264], [0.728, 1.204, 7.472], [4.576, 8.181, 7.472], [3.727, 0.91, 8.03], [0.555, 7.887, 8.03], [2.688, 6.031, 8.271], [6.536, 13.009, 8.271], [5.586, 5.739, 8.809], [2.415, 12.717, 8.809], [0.778, 3.809, 9.06], [4.626, 10.786, 9.06], [0.285, 0.193, 9.286], [4.134, 7.17, 9.286], [5.719, 3.682, 9.286], [2.548, 10.659, 9.286], [3.641, 3.549, 9.51], [7.489, 10.526, 9.51], [5.891, 1.662, 9.888], [2.721, 8.64, 9.891], [3.818, 1.515, 10.076], [0.647, 8.494, 10.074], [2.195, 4.986, 10.069], [6.041, 11.96, 10.073], [1.738, 1.377, 10.245], [5.586, 8.354, 10.246], [0.767, 6.443, 10.57], [4.611, 13.417, 10.569], [3.649, 6.134, 11.053], [7.497, 13.109, 11.051], [5.845, 4.314, 11.32], [2.676, 11.287, 11.324], [1.799, 3.968, 11.871], [5.647, 10.944, 11.882], [3.971, 2.027, 12.114], [0.797, 9.005, 12.108], [7.329, 5.393, 12.362], [4.156, 12.365, 12.374], [1.885, 1.916, 12.28], [5.73, 8.889, 12.281], [6.831, 1.794, 12.488], [3.657, 8.763, 12.495], [5.811, 6.874, 12.755], [2.644, 13.856, 12.756], [3.801, 6.759, 13.157], [7.652, 13.737, 13.142], [5.368, 3.215, 13.082], [2.198, 10.189, 13.079], [1.754, 6.621, 13.26], [5.608, 13.62, 13.233], [3.934, 4.686, 13.469], [0.77, 11.664, 13.471], [6.781, 4.352, 14.044], [3.596, 11.339, 14.06], [6.717, 6.972, 15.517], [9.468, 8.654, 15.276], [8.708, 11.419, 16.248], [5.835, 9.548, 14.62], [10.495, 13.922, 15.516], [5.983, 12.337, 15.785], [9.667, 16.53, 14.618], [6.479, 15.618, 15.327], [9.848, 19.231, 15.875], [5.664, 18.53, 16.216], [6.14, 6.791, 18.486], [9.958, 7.054, 18.341], [7.771, 9.454, 18.454], [11.544, 9.74, 17.572], [9.442, 12.468, 18.747], [5.753, 12.447, 18.685], [7.415, 15.147, 18.225], [10.766, 15.165, 18.222], [8.807, 17.977, 18.442], [12.288, 17.65, 18.827], [7.762, 5.807, 21.118], [11.272, 5.807, 21.118], [9.301, 8.598, 21.118], [5.791, 8.598, 21.118], [10.84, 11.389, 21.118], [7.331, 11.389, 21.118], [8.87, 14.18, 21.118], [5.36, 14.18, 21.118], [10.409, 16.971, 21.118], [6.899, 16.971, 21.118], [7.441, 7.758, 23.817], [10.95, 7.758, 23.817], [8.98, 10.549, 23.817], [5.47, 10.549, 23.817], [10.519, 13.34, 23.817], [7.009, 13.34, 23.817], [8.549, 16.131, 23.817], [12.059, 16.131, 23.817], [10.088, 18.922, 23.817], [6.578, 18.922, 23.817]]}, "structure_relaxed_by_DFT": {"cell_angstrom": [[7.02, 0.0, 0.0], [0.677, 13.955, 0.0], [0.0, 0.0, 29.317]], "elements": ["Mo", "Mo", "Mo", "Mo", "Mo", "Mo", "C", "C", "C", "C", "Mo", "Mo", "Mo", "Mo", "C", "C", "C", "C", "Mo", "Mo", "Mo", "Mo", "Mo", "Mo", "Mo", "Mo", "Mo", "Mo", "Mo", "Mo", "C", "C", "C", "C", "Mo", "Mo", "Mo", "Mo", "C", "C", "C", "C", "Mo", "Mo", "Mo", "Mo", "Mo", "Mo", "Mo", "Mo", "Mo", "Mo", "Mo", "Mo", "C", "C", "C", "C", "Mo", "Mo", "Mo", "Mo", "C", "C", "C", "C", "Mo", "Mo", "Mo", "Mo", "Mo", "Mo", "In", "In", "In", "In", "In", "In", "In", "In", "In", "In", "In", "In", "In", "In", "In", "In", "In", "In", "In", "In", "In", "In", "In", "In", "In", "In", "In", "In", "In", "In", "In", "In", "In", "In", "In", "In", "In", "In", "In", "In"], "positions_angstrom": [[2.748, 0.836, 5.5], [6.596, 7.814, 5.5], [5.554, 0.463, 6.064], [2.382, 7.441, 6.064], [4.606, 5.487, 6.278], [1.435, 12.465, 6.278], [4.188, 2.102, 6.064], [1.017, 9.079, 6.064], [2.575, 5.328, 6.086], [6.423, 12.306, 6.086], [0.549, 5.262, 6.608], [4.397, 12.239, 6.608], [2.688, 3.382, 6.91], [6.536, 10.36, 6.91], [0.608, 3.217, 6.891], [4.456, 10.195, 6.891], [6.092, 6.743, 7.039], [2.92, 13.72, 7.039], [5.583, 3.144, 7.264], [2.412, 10.121, 7.264], [0.728, 1.204, 7.472], [4.576, 8.181, 7.472], [3.727, 0.91, 8.03], [0.555, 7.887, 8.03], [2.688, 6.031, 8.271], [6.536, 13.009, 8.271], [5.586, 5.739, 8.809], [2.415, 12.717, 8.809], [0.778, 3.809, 9.06], [4.626, 10.786, 9.06], [0.285, 0.193, 9.286], [4.134, 7.17, 9.286], [5.719, 3.682, 9.286], [2.548, 10.659, 9.286], [3.641, 3.549, 9.51], [7.489, 10.526, 9.51], [5.899, 1.666, 9.886], [2.729, 8.644, 9.891], [3.827, 1.523, 10.079], [0.652, 8.503, 10.077], [2.193, 4.977, 10.081], [6.039, 11.95, 10.086], [1.741, 1.383, 10.268], [5.585, 8.359, 10.276], [0.761, 6.433, 10.552], [4.607, 13.406, 10.551], [3.658, 6.132, 11.061], [7.503, 13.112, 11.06], [5.845, 4.342, 11.314], [2.668, 11.327, 11.312], [1.787, 3.993, 11.865], [5.63, 10.967, 11.879], [3.966, 2.053, 12.114], [0.791, 9.024, 12.106], [7.324, 5.404, 12.355], [4.147, 12.381, 12.369], [1.882, 1.926, 12.272], [5.725, 8.898, 12.28], [6.828, 1.805, 12.443], [3.647, 8.77, 12.464], [5.814, 6.885, 12.769], [2.638, 13.869, 12.765], [3.804, 6.766, 13.143], [7.649, 13.762, 13.147], [5.382, 3.242, 13.077], [2.202, 10.223, 13.059], [1.743, 6.663, 13.224], [5.593, 13.671, 13.19], [3.929, 4.672, 13.476], [0.743, 11.656, 13.457], [6.826, 4.335, 14.044], [3.618, 11.329, 14.055], [6.663, 6.945, 15.502], [9.465, 8.663, 15.203], [8.662, 11.304, 16.21], [5.856, 9.568, 14.638], [10.391, 13.846, 15.534], [5.967, 12.415, 15.721], [9.752, 16.528, 14.625], [6.495, 15.641, 15.261], [9.856, 19.299, 15.825], [5.678, 18.51, 16.188], [6.098, 6.748, 18.442], [9.893, 7.137, 18.31], [7.639, 9.433, 18.428], [11.484, 9.792, 17.616], [9.391, 12.361, 18.704], [5.806, 12.492, 18.591], [7.369, 15.201, 18.244], [10.637, 15.111, 18.218], [8.823, 17.989, 18.361], [12.243, 17.576, 18.743], [7.772, 5.808, 21.038], [11.282, 5.808, 21.038], [9.311, 8.599, 21.038], [5.801, 8.599, 21.038], [10.85, 11.39, 21.038], [7.341, 11.39, 21.038], [8.88, 14.181, 21.038], [5.37, 14.181, 21.038], [10.419, 16.972, 21.038], [6.909, 16.972, 21.038], [7.451, 7.759, 23.738], [10.96, 7.759, 23.738], [8.99, 10.55, 23.738], [5.48, 10.55, 23.738], [10.529, 13.341, 23.738], [7.019, 13.341, 23.738], [8.559, 16.132, 23.738], [12.069, 16.132, 23.738], [10.098, 18.923, 23.738], [6.588, 18.923, 23.738]]}, "work_of_adhesion_is_capped": "The calculated work to part is larger than the metal's own work of cohesion, so the work of adhesion is the latter. The work to part is the interface's, and a margin of under about 0.1 J/m² doesn't settle which would break first.", "notes_on_the_results": {"warnings": ["The first layer's atoms have moved sideways against one another by 1.1 Å in rms, so that layer has turned or rearranged under the rest of the film, and the results are for that structure. In PET-MAD this placing takes 1.99 J/m² to part, against a median of 1.92 for all 16.", "Relaxed from where they part, the two sides would give 2.55 J/m². The work to part is less, since a side lies lower when it's relaxed as it was first made."]}, "run_times": ["search of a film's placings with PET-MAD (112 atoms): 250 s on 16 vCPUs (AMD EPYC).", "r²SCAN+rVV10 relaxation of a slab, 5 runs (40 to 112 atoms): 34 to 472 s each on 16 vCPUs (AMD EPYC)."]}